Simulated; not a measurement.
{"formula": "Sc2IrPt3Ge4", "space_group": "P-4m2", "property": "Mössbauer parameters", "of": {"nucleus": "193Ir"}, "method": {"name": "r²SCAN", "program": "dft", "known_error": "These runs use's own PAW data, which differ from the ground state's."}, "notes": ["Spin–orbit coupling is left out, which can move the gradients at and beside Pt and Ir. In our tests it moved some heavy elements' by next to nothing, and Bi's in Bi₂Se₃ by over half."], "values": {"sites": {"Ir": {"isomer_shift_mm_per_s": -0.64, "quadrupole_splitting_mm_per_s": -0.7, "Vzz_1e21_V_per_m2": -4.54, "asymmetry": 0, "Vzz_axis": "along c"}}}, "structure": {"cell": {"a": 3.977, "c": 10.92}, "sites": [["Sc", "2g", 0, 0.5, 0.2279], ["Pt", "1a", 0, 0, 0], ["Pt", "2g", 0, 0.5, 0.6446], ["Ir", "1b", 0.5, 0.5, 0], ["Ge", "1c", 0.5, 0.5, 0.5], ["Ge", "1d", 0, 0, 0.5], ["Ge", "2g", 0, 0.5, 0.8625]], "relaxed_in": "r²SCAN", "starting_structure": "a guess, made by putting other elements into a known structure and scaling its cell"}, "ground_state": {"method": "r²SCAN", "program": "dft", "energy_above_hull_meV_per_atom": 109, "magnetic_order": "none"}, "notes_on_the_results": {"notes": ["The parameters are for atoms at rest. Velocities are for the γ ray of 73 keV. The splitting has the sign of eQVzz, for the ground level's tabulated quadrupole moment Q of +751 mb (Stone, IAEA, INDC(NDS)-0833, 2021).", "By Löwdin's projections in the DFT code, Ir's d orbitals hold 8.11 electrons, and dxy + dx²−y² − (dxz + dyz)/2 − dz² is −0.09, with z along the axis of Vzz. These counts move charge from anions to cations, so they compare only between sites with like neighbours, and to about 0.03 electron. A positive imbalance makes Vzz more positive, but uneven p orbitals, which aren't counted, often outweigh it.", "The isomer shift is against Ir metal, from the density at the nucleus by a straight line that is fitted to the measured shifts of 7 sites. So few sites make the known error itself unsure, and five of them are complex ions, which we calculated in salts of our own choice."]}, "run_times": {"this_property": ["r²SCAN single point with electric field gradients (10 atoms, 2,250 k-points): 2.6 min on 4 vCPUs (Intel Xeon).", "r²SCAN single point with electric field gradients on a coarser k-mesh as a check (10 atoms, 1,024 k-points): 55 s on 4 vCPUs (Intel Xeon).", "r²SCAN single point (10 atoms, 486 k-points): 47 s on 4 vCPUs (AMD EPYC).", "Together these used 17 vCPU-minutes."]}}